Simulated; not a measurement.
{"series": "On β-ZrF₄(100), a reagent hands one acac to one Zr atom, and leaves with one of the surface's halogen atoms", "what_changes": "the reagent", "about": "These values are gathered from the members' own records, and the series may have further members that aren't given here. A pair of members is compared in the methods that have both. The methods disagree on it if two put it in opposite orders, each by more than any stated margin, and it's otherwise too close to tell if one is within that margin. Signs are counted likewise. A percentage is null where the mean size is within the margin. Agreement between methods doesn't show that they're right.", "quantities": [{"quantity": "the saddle's energy from the gas, in eV", "methods_and_checks": ["A model of a step in thermal atomic layer etching. Materials and reagents are varied systematically, so this pair needn't be a known or workable etch. A star marks what is bound to the surface. Each gas is the one written molecule, though some would condense or form dimers, as those of Al and Ga do strongly. Plane-wave PAW DFT on slabs in the DFT code, with no zero-point terms. A learned potential proposed the structures, r²SCAN+rVV10 converged them, and any other method is a single point on those. This sort missed our check against the temperatures at which chlorosilanes begin to exchange Cl for F on fluoride powders, which tests only an order. Over 14 cases, the path's highest point over the free reagent in r²SCAN+rVV10 put 16 of 22 like pairs (73%) in the measured order, where the mark was 75% and chance gives 50%. No other reagent or sort of surface was tested. Si(CH₃)₄, which doesn't react, lay above SiCl₄ on 5 of the 5 fluorides that have both values, where the mark was 5 of 6. No single step's measured barrier was found. RPBE has no dispersion term, so can put a state that dispersion binds, as it does a large adsorbed molecule, far too high. The methods' agreement is therefore also counted without it. A search with twice the effort and another seed led DFT to a highest saddle or a product over 0.1 eV lower in 8 of 28 repeated cases (by up to 1.19 eV), and to another sort of outcome in 3. On bare oxides alone, it found a lower one in 4 of 7. "], "members": [{"member": "Hacac", "note": "F* + Hacac → acac* + HF. acac is acetylacetonate. H goes to a terminal F of the same Zr atom. In r²SCAN+rVV10 this path's own products lie 0.3 eV above the saddle. Its own record lists a doubt.", "r²SCAN+rVV10": -1.29, "HSE06-D3(BJ)": -1.07, "rev-vdW-DF2": -0.95, "RPBE": 0.43, "ωB97M-V": -1.29}, {"member": "Sn(acac)₂", "note": "F* + Sn(acac)₂ → acac* + SnF(acac). acac is acetylacetonate. Sn goes to a terminal F of the same Zr atom. In r²SCAN+rVV10 this path's own products lie 0.5 eV above the saddle. Its own record lists a doubt. Off the path, the search met a minimum at -2.00 eV in r²SCAN+rVV10, in which bonds have already changed (Sn161–O176 parted). So there may be an easier way, and no value counts from it.", "r²SCAN+rVV10": -1.75, "HSE06-D3(BJ)": -1.71, "rev-vdW-DF2": -1.47, "RPBE": 0.05, "ωB97M-V": -1.82}, {"member": "Zn(acac)₂", "note": "F* + Zn(acac)₂ → acac* + ZnF(acac). acac is acetylacetonate. Zn goes to a terminal F of the same Zr atom. No path was found."}], "agreement": {"margin": 0.03, "all methods but RPBE": {"on_each_member's_sign": {"agree": 2, "disagree": 0}, "on_each_pair's_order": {"agree": 1, "disagree": 0}}, "all methods": {"on_each_member's_sign": {"agree": 0, "disagree": 2}, "on_each_pair's_order": {"agree": 1, "disagree": 0}}, "HSE06-D3(BJ) against r²SCAN+rVV10": {"on_each_member's_sign": {"agree": 2, "disagree": 0}, "on_each_pair's_order": {"agree": 1, "disagree": 0}, "mean_difference": 0.13, "mean_absolute_difference_as_percent_of_the_mean_size": 8.6, "mean_absolute_difference_in_changes_between_members_as_percent_of_their_mean_size": 39.1}, "rev-vdW-DF2 against r²SCAN+rVV10": {"on_each_member's_sign": {"agree": 2, "disagree": 0}, "on_each_pair's_order": {"agree": 1, "disagree": 0}, "mean_difference": 0.31, "mean_absolute_difference_as_percent_of_the_mean_size": 20.4, "mean_absolute_difference_in_changes_between_members_as_percent_of_their_mean_size": 13.0}, "ωB97M-V against r²SCAN+rVV10": {"on_each_member's_sign": {"agree": 2, "disagree": 0}, "on_each_pair's_order": {"agree": 1, "disagree": 0}, "mean_difference": -0.035, "mean_absolute_difference_as_percent_of_the_mean_size": 2.3, "mean_absolute_difference_in_changes_between_members_as_percent_of_their_mean_size": 15.2}, "RPBE against r²SCAN+rVV10": {"on_each_member's_sign": {"agree": 0, "disagree": 2}, "on_each_pair's_order": {"agree": 1, "disagree": 0}, "mean_difference": 1.76, "mean_absolute_difference_as_percent_of_the_mean_size": 115.8, "mean_absolute_difference_in_changes_between_members_as_percent_of_their_mean_size": 17.4}}}, {"quantity": "the adsorption energy, in eV", "methods_and_checks": ["A model of a step in thermal atomic layer etching. Materials and reagents are varied systematically, so this pair needn't be a known or workable etch. A star marks what is bound to the surface. Each gas is the one written molecule, though some would condense or form dimers, as those of Al and Ga do strongly. Plane-wave PAW DFT on slabs in the DFT code, with no zero-point terms. A learned potential proposed the structures, r²SCAN+rVV10 converged them, and any other method is a single point on those. This sort missed our check against the temperatures at which chlorosilanes begin to exchange Cl for F on fluoride powders, which tests only an order. Over 14 cases, the path's highest point over the free reagent in r²SCAN+rVV10 put 16 of 22 like pairs (73%) in the measured order, where the mark was 75% and chance gives 50%. No other reagent or sort of surface was tested. Si(CH₃)₄, which doesn't react, lay above SiCl₄ on 5 of the 5 fluorides that have both values, where the mark was 5 of 6. No single step's measured barrier was found. RPBE has no dispersion term, so can put a state that dispersion binds, as it does a large adsorbed molecule, far too high. The methods' agreement is therefore also counted without it. A search with twice the effort and another seed led DFT to a highest saddle or a product over 0.1 eV lower in 8 of 28 repeated cases (by up to 1.19 eV), and to another sort of outcome in 3. On bare oxides alone, it found a lower one in 4 of 7. "], "members": [{"member": "Hacac", "note": "F* + Hacac → acac* + HF. acac is acetylacetonate. Its own record lists a doubt.", "r²SCAN+rVV10": -1.93, "HSE06-D3(BJ)": -1.74, "rev-vdW-DF2": -1.56, "RPBE": -0.25, "ωB97M-V": -1.98}, {"member": "Sn(acac)₂", "note": "F* + Sn(acac)₂ → acac* + SnF(acac). acac is acetylacetonate. Its own record lists a doubt. Off the path, the search met a minimum at -2.00 eV in r²SCAN+rVV10, in which bonds have already changed (Sn161–O176 parted). So there may be an easier way, and no value counts from it.", "r²SCAN+rVV10": -1.87, "HSE06-D3(BJ)": -1.8, "rev-vdW-DF2": -1.53, "RPBE": 0.19, "ωB97M-V": -1.94}, {"member": "Zn(acac)₂", "note": "F* + Zn(acac)₂ → acac* + ZnF(acac). acac is acetylacetonate. The gas is bound as an adduct, by its Zn to the surface's F.", "r²SCAN+rVV10": -1.91, "HSE06-D3(BJ)": -1.8, "rev-vdW-DF2": -1.46, "RPBE": 0.27, "ωB97M-V": -1.94}], "agreement": {"margin": 0.03, "all methods but RPBE": {"on_each_member's_sign": {"agree": 3, "disagree": 0}, "on_each_pair's_order": {"agree": 0, "disagree": 3}}, "all methods": {"on_each_member's_sign": {"agree": 1, "disagree": 2}, "on_each_pair's_order": {"agree": 0, "disagree": 3}}, "HSE06-D3(BJ) against r²SCAN+rVV10": {"on_each_member's_sign": {"agree": 3, "disagree": 0}, "on_each_pair's_order": {"agree": 0, "disagree": 1, "too_close_to_tell": 2}, "mean_difference": 0.123, "mean_absolute_difference_as_percent_of_the_mean_size": 6.5, "mean_absolute_difference_in_changes_between_members_as_percent_of_their_mean_size": 200.0}, "rev-vdW-DF2 against r²SCAN+rVV10": {"on_each_member's_sign": {"agree": 3, "disagree": 0}, "on_each_pair's_order": {"agree": 0, "disagree": 1, "too_close_to_tell": 2}, "mean_difference": 0.387, "mean_absolute_difference_as_percent_of_the_mean_size": 20.3, "mean_absolute_difference_in_changes_between_members_as_percent_of_their_mean_size": 183.3}, "ωB97M-V against r²SCAN+rVV10": {"on_each_member's_sign": {"agree": 3, "disagree": 0}, "on_each_pair's_order": {"agree": 1, "disagree": 0, "too_close_to_tell": 2}, "mean_difference": -0.05, "mean_absolute_difference_as_percent_of_the_mean_size": 2.6, "mean_absolute_difference_in_changes_between_members_as_percent_of_their_mean_size": 66.7}, "RPBE against r²SCAN+rVV10": {"on_each_member's_sign": {"agree": 1, "disagree": 2}, "on_each_pair's_order": {"agree": 1, "disagree": 1, "too_close_to_tell": 1}, "mean_difference": 1.97, "mean_absolute_difference_as_percent_of_the_mean_size": 103.7, "mean_absolute_difference_in_changes_between_members_as_percent_of_their_mean_size": 833.3}}}, {"quantity": "the reaction energy, in eV", "methods_and_checks": ["A model of a step in thermal atomic layer etching. Materials and reagents are varied systematically, so this pair needn't be a known or workable etch. A star marks what is bound to the surface. Each gas is the one written molecule, though some would condense or form dimers, as those of Al and Ga do strongly. Plane-wave PAW DFT on slabs in the DFT code, with no zero-point terms. A learned potential proposed the structures, r²SCAN+rVV10 converged them, and any other method is a single point on those. This sort missed our check against the temperatures at which chlorosilanes begin to exchange Cl for F on fluoride powders, which tests only an order. Over 14 cases, the path's highest point over the free reagent in r²SCAN+rVV10 put 16 of 22 like pairs (73%) in the measured order, where the mark was 75% and chance gives 50%. No other reagent or sort of surface was tested. Si(CH₃)₄, which doesn't react, lay above SiCl₄ on 5 of the 5 fluorides that have both values, where the mark was 5 of 6. No single step's measured barrier was found. RPBE has no dispersion term, so can put a state that dispersion binds, as it does a large adsorbed molecule, far too high. The methods' agreement is therefore also counted without it. A search with twice the effort and another seed led DFT to a highest saddle or a product over 0.1 eV lower in 8 of 28 repeated cases (by up to 1.19 eV), and to another sort of outcome in 3. On bare oxides alone, it found a lower one in 4 of 7. "], "members": [{"member": "Hacac", "note": "F* + Hacac → acac* + HF. acac is acetylacetonate. The surface after is in the lowest form that was found with the ligand on that atom, and not the path's own. Its own record lists a doubt.", "r²SCAN+rVV10": -1.09, "rev-vdW-DF2": -0.87, "RPBE": 0.03, "HSE06-D3(BJ)": -1.1, "ωB97M-V": -1.19}, {"member": "Sn(acac)₂", "note": "F* + Sn(acac)₂ → acac* + SnF(acac). acac is acetylacetonate. The surface after is in the lowest form that was found with the ligand on that atom, and not the path's own. Its own record lists a doubt.", "r²SCAN+rVV10": -1.32, "rev-vdW-DF2": -1.13, "RPBE": -0.54, "HSE06-D3(BJ)": -1.32, "ωB97M-V": -1.33}, {"member": "Zn(acac)₂", "note": "F* + Zn(acac)₂ → acac* + ZnF(acac). acac is acetylacetonate.", "r²SCAN+rVV10": -0.54, "HSE06-D3(BJ)": -0.56, "rev-vdW-DF2": -0.47, "RPBE": 0.28, "ωB97M-V": -0.61}], "agreement": {"margin": 0.03, "all methods but RPBE": {"on_each_member's_sign": {"agree": 3, "disagree": 0}, "on_each_pair's_order": {"agree": 3, "disagree": 0}}, "all methods": {"on_each_member's_sign": {"agree": 1, "disagree": 1, "too_close_to_tell": 1}, "on_each_pair's_order": {"agree": 3, "disagree": 0}}, "rev-vdW-DF2 against r²SCAN+rVV10": {"on_each_member's_sign": {"agree": 3, "disagree": 0}, "on_each_pair's_order": {"agree": 3, "disagree": 0}, "mean_difference": 0.16, "mean_absolute_difference_as_percent_of_the_mean_size": 16.3, "mean_absolute_difference_in_changes_between_members_as_percent_of_their_mean_size": 19.2}, "HSE06-D3(BJ) against r²SCAN+rVV10": {"on_each_member's_sign": {"agree": 3, "disagree": 0}, "on_each_pair's_order": {"agree": 3, "disagree": 0}, "mean_difference": -0.01, "mean_absolute_difference_as_percent_of_the_mean_size": 1.0, "mean_absolute_difference_in_changes_between_members_as_percent_of_their_mean_size": 2.6}, "ωB97M-V against r²SCAN+rVV10": {"on_each_member's_sign": {"agree": 3, "disagree": 0}, "on_each_pair's_order": {"agree": 3, "disagree": 0}, "mean_difference": -0.06, "mean_absolute_difference_as_percent_of_the_mean_size": 6.1, "mean_absolute_difference_in_changes_between_members_as_percent_of_their_mean_size": 11.5}, "RPBE against r²SCAN+rVV10": {"on_each_member's_sign": {"agree": 1, "disagree": 1, "too_close_to_tell": 1}, "on_each_pair's_order": {"agree": 3, "disagree": 0}, "mean_difference": 0.907, "mean_absolute_difference_as_percent_of_the_mean_size": 92.2, "mean_absolute_difference_in_changes_between_members_as_percent_of_their_mean_size": 43.6}}}]}